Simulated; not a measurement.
{"formula": "Mg8CuGa2", "space_group": "C2/m", "property": "relaxed structure and formation energy", "method": {"name": "r²SCAN", "program": "dft", "known_error": "On alloys and other crystals with few anions or none in our tests, it missed measured formation enthalpies by 0.05 eV per atom and volumes by 1.5% on average. Its competing phases and elements may have used any of our builds. Put on one zero, their energies agreed within 0.13 meV per atom in nine of ten, but about one magnetic run in fifty ended in another state."}, "notes": ["A learned potential took the relaxation's first steps, and DFT finished it. No distortion of lower symmetry was looked for, except any that an order of spins or orbitals brings, so the crystal may be unstable against one.", "The hull is built from a list of measured and predicted phases of these elements, in the same method. Most of those were relaxed by a learned potential and then loosely by DFT, which in a few left the potential's cell as it was.", "In our tests the cohesive energies of 22 transition metals missed by 0.4 eV per atom on average, and a compound carries its elements' errors in proportion.", "The states at the Fermi level are averaged over about 0.1 eV.", "A label such as Mg1 counts that element's sites, in the structure's order.", "The formation energy is relative to hcp Mg, fcc Cu and α-Ga.", "Our list of phases has no other structure of this formula, so none was compared."], "structure": {"cell": {"a": 15.579, "b": 4.573, "c": 6.604, "beta": 112.73}, "sites": [["Mg", "4i", 0.0968, 0, 0.4346], ["Mg", "4i", 0.1608, 0, 0.9345], ["Mg", "4i", 0.3092, 0, 0.7285], ["Mg", "4i", 0.4786, 0, 0.2096], ["Cu", "2a", 0, 0, 0], ["Ga", "4i", 0.3212, 0, 0.3193]], "relaxed_in": "r²SCAN", "before_relaxation": {"source": "a calculated one from the Alexandria database", "space_group": "C2/m", "cell": {"a": 15.596, "b": 4.65, "c": 6.648, "beta": 112.33}, "sites": [["Mg", "4i", 0.0986, 0, 0.432], ["Mg", "4i", 0.1606, 0, 0.9328], ["Mg", "4i", 0.3106, 0, 0.7344], ["Mg", "4i", 0.4791, 0, 0.2098], ["Cu", "2a", 0, 0, 0], ["Ga", "4i", 0.3199, 0, 0.3196]]}}, "values": {"formation_energy_eV_per_atom": -0.075, "energy_above_hull_meV_per_atom": 45, "cohesive_energy_eV_per_atom": 2.19, "band_gap_eV": 0.0, "states_at_fermi_level_per_eV_per_atom": 0.32, "unenhanced_sommerfeld_coefficient_mJ_per_K2_per_mol_of_atoms": 0.76, "density_g_per_cm3": 3.04, "volume_Å3_per_atom": 19.73, "magnetic_order": "none", "dimensions_of_bonding": 3, "is_polar": false, "nearest_neighbours_Å": {"Mg–Cu": 2.68, "Mg–Ga": 2.78}, "neighbours": {"Mg1": "1 Cu at 2.68 Å, 2 Ga at 2.81 Å and 7 Mg at 2.95 to 3.44 Å", "Mg2": "1 Cu at 2.70 Å, 3 Ga (1 at 2.79 and 2 at 2.91 Å) and 6 Mg (2 at 3.04, 1 at 3.06 and 3 at 3.10 Å)", "Mg3": "3 Ga (1 at 2.78 and 2 at 2.99 Å) and 8 Mg at 3.10 to 3.25 Å", "Mg4": "2 Cu at 2.76 Å, 2 Ga at 2.81 and 3.45 Å and 7 Mg at 2.95 to 3.25 Å", "Cu": "8 Mg (2 at 2.68, 2 at 2.70 and 4 at 2.76 Å) [distorted cube]", "Ga": "10 Mg (9 at 2.78 to 2.99 and 1 at 3.45 Å)"}, "lowest_mixture_of_other_formulas": [{"formula": "Mg5Ga2", "space_group": "Ibam", "share_of_atoms": 0.477, "formation_energy_eV_per_atom": -0.142, "structure_is_from": "the Materials Project"}, {"formula": "Mg3Cu2Ga", "space_group": "Fd-3m", "share_of_atoms": 0.273, "formation_energy_eV_per_atom": -0.192, "structure_is_by_analogy": true}, {"formula": "Mg", "share_of_atoms": 0.25}], "energy_above_that_mixture_meV_per_atom": 45}, "notes_on_the_results": {"notes": ["No moments survive from a start with parallel spins."]}, "run_times": {"relaxation_and_ground_state": ["The learned potential PET-MAD, first guess at the structure, which DFT may not use (11 atoms): 11 s on 4 vCPUs (AMD EPYC).", "r²SCAN single point, 2 runs (11 atoms): 12 s (160 k-points, light settings) and 15 s (48 k-points, spin-polarised) on 4 vCPUs (AMD EPYC).", "r²SCAN single point, 2 runs (11 atoms): 7 s (160 k-points, spin-polarised, light settings) and 11 s (432 k-points) on 16 vCPUs (AMD EPYC).", "r²SCAN relaxation, 2 runs (11 atoms): 13 s (200 k-points, 6 steps) and 21 s (432 k-points, 5 steps) on 16 vCPUs (AMD EPYC).", "r²SCAN single point with band energies (11 atoms, 192 k-points, bands at 278 k-points): 14 s on 16 vCPUs (AMD EPYC).", "Together these used 20 vCPU-minutes."]}}